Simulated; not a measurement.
{"formula": "La2AcPuO8", "space_group": "P2/m", "property": "relaxed structure and formation energy", "method": {"name": "r²SCAN", "program": "dft", "known_error": "On compounds of Pa to Cm in our tests, with or without rVV10, it missed over 50 measured formation enthalpies by 0.07 to 0.08 eV per atom and 147 volumes by 2.2% on average."}, "notes": ["A learned potential took the relaxation's first steps, and DFT finished it. No distortion of lower symmetry was looked for, except any that an order of spins or orbitals brings, so the crystal may be unstable against one.", "The values with spin–orbit coupling rest on a further run, with no atom moved and the spins started along c. All the others leave it out. With Pa to Cm we haven't tested the coupling's effect on the formation energy against measurement, and it can differ much between functionals and between programs.", "The hull is built from a list of measured and predicted phases of these elements, in the same method. Most of those were relaxed by a learned potential and then loosely by DFT, which in a few left the potential's cell as it was.", "In our tests the cohesive energies of Th to Cm missed by up to 1 eV per atom.", "The density takes Pu's mass number as 244.", "A label such as O1 counts that element's sites, in the structure's order.", "Our list of phases has no other structure of this formula, so none was compared.", "A partly filled 5f shell has several states in r²SCAN, and a calculation can end in one that is up to 0.1 eV per atom above the lowest, with another gap and another ranking of the magnetic orders.", "The moments on plutonium are the spins alone, without the orbital moment, which opposes the spin and is usually as large or larger. The real moments on plutonium, and their order, may be quite different, or they may vanish.", "Actinium and plutonium have no stable isotopes, so this crystal is radioactive.", "With spin–orbit coupling a gap in r²SCAN is usually too narrow, so it needn't be nearer the real one than the gap without.", "r²SCAN can choose the wrong magnetic order, or give one to a crystal that really has none."], "caution": "Some of these results are doubtful; see the notes after them.", "structure": {"cell": {"a": 4.206, "b": 7.732, "c": 5.65, "beta": 96.49}, "sites": [["La", "2i", 0, 0.248, 0], ["Ac", "1g", 0.5, 0, 0.5], ["Pu", "1h", 0.5, 0.5, 0.5], ["O", "2m", 0.011, 0, 0.762], ["O", "2n", 0.0968, 0.5, 0.2969], ["O", "4o", 0.4441, 0.2931, 0.7294]], "relaxed_in": "r²SCAN", "before_relaxation": {"source": "a calculated one from the Alexandria database", "space_group": "P2/m", "cell": {"a": 4.238, "b": 7.741, "c": 5.67, "beta": 96.21}, "sites": [["La", "2i", 0, 0.2478, 0], ["Ac", "1g", 0.5, 0, 0.5], ["Pu", "1h", 0.5, 0.5, 0.5], ["O", "2m", 0.006, 0, 0.7616], ["O", "2n", 0.0934, 0.5, 0.2937], ["O", "4o", 0.4447, 0.2918, 0.7297]]}}, "values": {"formation_energy_eV_per_atom": -3.254, "energy_above_hull_meV_per_atom": 43, "cohesive_energy_eV_per_atom": 6.37, "band_gap_eV": 1.08, "gap_is_direct": false, "least_direct_gap_eV": 1.09, "density_g_per_cm3": 7.98, "volume_Å3_per_atom": 15.21, "magnetic_order": "ferromagnetic", "kind_of_order_is_decided_in_this_method": false, "net_moment_μB_per_formula_unit": 1.0, "formation_energy_with_spin_orbit_eV_per_atom": -3.302, "band_gap_with_spin_orbit_eV": 0.97, "dimensions_of_bonding": 3, "is_polar": false, "nearest_neighbours_Å": {"Pu–O": 1.94, "La–O": 2.35, "Ac–O": 2.47}, "neighbours": {"La": "8 O (2 at 2.35, 4 at 2.57 and 2 at 2.67 Å) [distorted LaO₈ cube]", "Ac": "8 O (2 at 2.47, 4 at 2.63 and 2 at 2.67 Å) [distorted AcO₈ cube]", "Pu": "6 O (2 at 1.94 and 4 at 2.09 Å) [PuO₆ octahedron, angles 78 to 102°]", "O1": "2 La at 2.35 Å and 2 Ac at 2.47 and 2.67 Å", "O2": "1 Pu at 1.94 Å and 2 La at 2.57 Å", "O3": "1 Pu at 2.09 Å, 2 La at 2.57 and 2.67 Å and 1 Ac at 2.63 Å"}, "shortest_distances_of_other_pairs_Å": {"La–La": 3.84, "La–Ac": 3.84, "La–Pu": 3.85, "Ac–Pu": 3.87}, "lowest_mixture_of_other_formulas": [{"formula": "La2PuO6", "space_group": "C2/c", "share_of_atoms": 0.75, "formation_energy_eV_per_atom": -3.366, "structure_is_by_analogy": true}, {"formula": "Ac2O2(O2)", "space_group": "C2/m", "share_of_atoms": 0.25, "formation_energy_eV_per_atom": -3.087, "structure_is_by_analogy": true}], "energy_above_that_mixture_meV_per_atom": 43}, "notes_on_the_results": {"notes": ["Another state ties with parallel spins, which are shown by convention.", "Through its 8 O, La shares edges with 4 La, 4 Ac and 2 Pu, and corners with 2 Pu. Through its 8 O, Ac shares edges with 8 La, 2 Ac and 2 Pu. Through its 6 O, Pu shares edges with 4 La and 2 Ac, and corners with 4 La.", "The formation energy is relative to double hcp La, fcc Ac, distorted δ-Pu (not its usual form, antiferromagnetic in r²SCAN, unlike the real metal) and O₂ molecules.", "The magnetic order is undecided, since the lowest states are too close to rank with confidence.", "The gap depends on the order: in r²SCAN and on the same k-points, another state, with opposed spins and no net moment, has a gap that is 0.12 eV wider.", "The band gap is indirect, from Γ to the zone-boundary point k = (0, 0.5, 0). Both edges of the gap belong to the majority spin. The least direct gap within one spin lies at Γ. r²SCAN puts the filled 5f levels of plutonium too high and the empty ones too low, so the real gap may be much wider than r²SCAN's, as it was by 1.5 to 2 eV in our tests of three dioxides. Here k is in the reciprocal axes of the conventional cell."]}, "run_times": {"relaxation_and_ground_state": ["The learned potential PET-OMat, first guess at the structure, which DFT may not use (12 atoms): 7 s on 4 vCPUs (AMD EPYC).", "r²SCAN single point, 12 runs: from 16 s (12 atoms, 48 k-points, light settings) to 75 s (12 atoms, 48 k-points, spin-polarised) on 4 vCPUs (Intel Xeon), summing to 11 min.", "r²SCAN single point, 12 runs (spin-polarised): from 13 s (24 atoms, 36 k-points, light settings) to 75 s (24 atoms, 108 k-points) on 16 vCPUs, summing to 7.2 min.", "r²SCAN relaxation (12 atoms, 48 k-points, spin-polarised, 9 steps): 2.1 min on 16 vCPUs (Intel Xeon).", "r²SCAN single point with band energies, 2 runs (12 atoms, 216 k-points, spin-polarised): 28 s (bands at 126 k-points) and 50 s (bands at 20 k-points) on 16 vCPUs (Intel Xeon).", "r²SCAN single point with band energies (12 atoms, 36 k-points, bands at 18 k-points, spin-polarised): 67 s on 4 vCPUs (Intel Xeon).", "r²SCAN+SOC single point with band energies, 2 runs (12 atoms, 36 k-points): 43 s (bands at 18 k-points) and 3.3 min (with a search for the band edges over many further k-points) on 16 vCPUs (Intel Xeon).", "Together these used 4.7 vCPU-hours."]}}